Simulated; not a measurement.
{"material": "amorphous Ti₀.₈Nb₀.₂O₂.₁ on GaN", "family": "amorphous insulators on GaN and silicon carbide", "design": {"channel": "GaN", "host": "Ti", "guest": "Nb", "share": 0.2, "nitrogen": 0}, "what": "one cell of amorphous Ti₀.₈Nb₀.₂O₂.₁", "formula": "Nb6Ti24O63", "method": "Quenched from the melt with the learned potential PET-MAD, which also gave the vibrations, and relaxed with its cell in r²SCAN (our DFT code). The gap with vibrations is from one snapshot, so its difference from the gap at rest is noisy. A gap is at Γ. It passes over one filled level for every 20 anions, and up to as many empty ones that are spread over fewer than ten atoms. The optical permittivity is from r²SCAN in VASP.", "check_against_measurements": {"summary": "Barriers for holes were compared with 18 photoemission values from three groups, mostly of simple oxides on GaN. A change of insulator within one group's values was 0.63 eV off, against 1.03 eV for predicting no change, but among the metal oxides alone it was hardly better than predicting no change. Barriers for electrons failed the same check (1.6 eV off, no better than no change), and oxynitrides, the interface's own dipole and the other properties are unchecked.", "properties": {"barrier for holes": {"bar": "missed, with an error in a change of 0.63 eV, where 0.5 was allowed and predicting no change gives 1.03", "least_change_taken_as_resolved": "0.65 eV"}}, "failed": {"barrier for electrons": "an error in a change of 1.63 eV, against a bar of 0.50 and 1.60 for predicting no change"}}, "known_limit": "Against 12 measured cases on GaN and SiC, ten of this method's conduction edges were within about 0.8 eV, as often high as low. MgO's was about 3 eV too low, and that of an oxide of Al and Ti 1.5 eV too high. So a change in the barrier for electrons between insulators was no better than predicting none.", "caveats": ["By our own rule, a cell is partly crystallised if its cations' strongest Bragg peak is over half a perfect crystal's. Glassy ones have 0.15 to 0.4 of it, and some lie between.", "The hybrid's gaps of these glasses can miss those of real films by about 2 eV either way. Silica's is 9.9 eV against a measured 8.9 (Afanas'ev and Stesmans, 2000), and MgO's barriers on GaN are 2.3 eV for holes and 0.1 for electrons, against a measured 1.2 and 2.8 (Supardan and colleagues, 2019)."], "quench_ps": 13.8, "partly_crystallised": false, "density_g_cm3": 3.456, "optical_permittivity_zz": 4.491, "gap_ev": {"r2scan": 3.381, "hse06": 4.541, "dielectric_dependent_pbe0": 5.045, "dielectric_dependent_pbe0_with_vibrations": 4.669}, "cations": {"Nb": {"anions_around": 5.333, "median_bond_angstrom": 1.95}, "Ti": {"anions_around": 5.417, "median_bond_angstrom": 1.931}}, "largest_force_left_ev_angstrom": 0.029, "structure_from_learned_potential": {"lattice_angstrom": [[10.935, 0.0, 0.0], [0.0, 10.935, 0.0], [0.0, 0.0, 10.935]], "sites_fractional": [["O", 0.2665, 0.8342, 0.6542], ["Nb", 0.5507, 0.7833, 0.5505], ["O", 0.9944, 0.9444, 0.8485], ["Ti", 0.9981, 0.2877, 0.5788], ["O", 0.8184, 0.7479, 0.9581], ["O", 0.1745, 0.027, 0.0483], ["O", 0.379, 0.5558, 0.0166], ["Ti", 0.75, 0.0899, 0.1153], ["Ti", 0.1435, 0.3297, 0.2852], ["Ti", 0.5755, 0.8191, 0.8541], ["O", 0.0377, 0.3758, 0.4283], ["O", 0.6018, 0.1027, 0.0095], ["O", 0.2099, 0.0208, 0.8095], ["Nb", 0.258, 0.0449, 0.3824], ["O", 0.7038, 0.7222, 0.5218], ["O", 0.0174, 0.6373, 0.2491], ["O", 0.158, 0.5606, 0.7504], ["Ti", 0.3743, 0.7416, 0.0455], ["O", 0.5644, 0.8788, 0.3971], ["Ti", 0.2478, 0.5054, 0.897], ["O", 0.3814, 0.146, 0.0014], ["O", 0.6376, 0.1271, 0.481], ["O", 0.8645, 0.3915, 0.9458], ["O", 0.2533, 0.7859, 0.9436], ["O", 0.2905, 0.4319, 0.5729], ["Ti", 0.0685, 0.0752, 0.7341], ["O", 0.0068, 0.8561, 0.4092], ["O", 0.5413, 0.7065, 0.9778], ["Ti", 0.8326, 0.5698, 0.9105], ["O", 0.2852, 0.7127, 0.1823], ["Ti", 0.9044, 0.2361, 0.8832], ["Ti", 0.133, 0.9044, 0.9585], ["Ti", 0.3051, 0.2585, 0.5594], ["O", 0.4684, 0.2694, 0.5639], ["O", 0.2169, 0.4729, 0.2698], ["O", 0.446, 0.8898, 0.0962], ["O", 0.3157, 0.0759, 0.5475], ["Ti", 0.1248, 0.8246, 0.5398], ["O", 0.1903, 0.254, 0.144], ["Nb", 0.5498, 0.5113, 0.9635], ["O", 0.0348, 0.8157, 0.0744], ["O", 0.2498, 0.3454, 0.907], ["Nb", 0.6789, 0.0043, 0.3804], ["O", 0.5097, 0.9526, 0.6206], ["O", 0.5651, 0.7349, 0.7193], ["Ti", 0.3492, 0.9644, 0.7151], ["O", 0.7969, 0.4673, 0.296], ["O", 0.6363, 0.178, 0.7579], ["O", 0.8058, 0.9368, 0.4848], ["Ti", 0.5164, 0.1886, 0.8831], ["O", 0.8175, 0.7628, 0.2901], ["O", 0.8623, 0.5796, 0.0857], ["O", 0.3721, 0.0672, 0.2602], ["O", 0.3814, 0.5589, 0.7807], ["Ti", 0.4653, 0.0456, 0.1192], ["O", 0.06, 0.1976, 0.9104], ["Ti", 0.9472, 0.5031, 0.3457], ["O", 0.9236, 0.1867, 0.7239], ["O", 0.4399, 0.9107, 0.8462], ["O", 0.0958, 0.0807, 0.3337], ["O", 0.2386, 0.8821, 0.4153], ["Ti", 0.8675, 0.7652, 0.4718], ["O", 0.68, 0.5508, 0.8518], ["O", 0.9179, 0.595, 0.4832], ["O", 0.2539, 0.2489, 0.4005], ["O", 0.1377, 0.5532, 0.0176], ["Nb", 0.8879, 0.7485, 0.137], ["O", 0.9548, 0.4282, 0.651], ["O", 0.6453, 0.4693, 0.0882], ["Ti", 0.5451, 0.135, 0.6297], ["O", 0.4131, 0.1386, 0.7522], ["Ti", 0.8285, 0.4067, 0.1414], ["Ti", 0.2137, 0.196, 0.9969], ["O", 0.6124, 0.0546, 0.2208], ["O", 0.9692, 0.7661, 0.6148], ["Ti", 0.949, 0.0308, 0.4087], ["O", 0.9908, 0.3899, 0.202], ["O", 0.8086, 0.921, 0.0914], ["O", 0.0685, 0.9894, 0.5963], ["O", 0.143, 0.2247, 0.6437], ["O", 0.4272, 0.6663, 0.5275], ["Ti", 0.8397, 0.9181, 0.9194], ["O", 0.7076, 0.9219, 0.8278], ["O", 0.9319, 0.617, 0.794], ["O", 0.5148, 0.3515, 0.9037], ["Ti", 0.0102, 0.5896, 0.651], ["Ti", 0.1651, 0.6, 0.1722], ["Nb", 0.3031, 0.5857, 0.6315], ["O", 0.9179, 0.171, 0.4882], ["O", 0.7827, 0.2477, 0.1434], ["O", 0.8329, 0.1022, 0.9566], ["O", 0.1546, 0.6522, 0.5436], ["O", 0.8327, 0.0513, 0.2845]]}, "structure_after_r2scan": {"lattice_angstrom": [[10.942, -0.038, -0.255], [-0.038, 10.757, 0.321], [-0.255, 0.321, 11.096]], "sites_fractional": [["O", 0.2642, 0.8089, 0.6599], ["Nb", 0.5595, 0.7829, 0.5564], ["O", 0.9892, 0.9462, 0.845], ["Ti", 0.9899, 0.2894, 0.5731], ["O", 0.805, 0.753, 0.9518], ["O", 0.18, 0.0196, 0.0413], ["O", 0.379, 0.5483, 0.0134], ["Ti", 0.7567, 0.0877, 0.1206], ["Ti", 0.1397, 0.3361, 0.2736], ["Ti", 0.6292, 0.7662, 0.8697], ["O", 0.0511, 0.3831, 0.4321], ["O", 0.6064, 0.0907, 0.0127], ["O", 0.209, 0.9954, 0.803], ["Nb", 0.2667, 0.0655, 0.3858], ["O", 0.7022, 0.7197, 0.4991], ["O", 0.0142, 0.6389, 0.2439], ["O", 0.1491, 0.5649, 0.7466], ["Ti", 0.392, 0.7475, 0.0303], ["O", 0.5655, 0.9029, 0.411], ["Ti", 0.2434, 0.5103, 0.8944], ["O", 0.3858, 0.1538, 0.0107], ["O", 0.6164, 0.1377, 0.4971], ["O", 0.8674, 0.388, 0.9162], ["O", 0.2521, 0.7836, 0.9313], ["O", 0.282, 0.4548, 0.5677], ["Ti", 0.0753, 0.0702, 0.7268], ["O", 0.0024, 0.867, 0.4012], ["O", 0.5587, 0.6897, 0.0125], ["Ti", 0.8356, 0.5559, 0.9067], ["O", 0.2949, 0.7129, 0.16], ["Ti", 0.9136, 0.2336, 0.8674], ["Ti", 0.1345, 0.8986, 0.9521], ["Ti", 0.2915, 0.2845, 0.5535], ["O", 0.4484, 0.2844, 0.6107], ["O", 0.2031, 0.4854, 0.2489], ["O", 0.4472, 0.8938, 0.096], ["O", 0.3344, 0.0989, 0.5401], ["Ti", 0.1211, 0.83, 0.5338], ["O", 0.1829, 0.2553, 0.1398], ["Nb", 0.543, 0.497, 0.9804], ["O", 0.0427, 0.7892, 0.0671], ["O", 0.2493, 0.3479, 0.9053], ["Nb", 0.6772, 0.0296, 0.3948], ["O", 0.4914, 0.9347, 0.6315], ["O", 0.6157, 0.7312, 0.7131], ["Ti", 0.3651, 0.9195, 0.7482], ["O", 0.7978, 0.4593, 0.3139], ["O", 0.6261, 0.178, 0.7571], ["O", 0.8046, 0.9426, 0.4867], ["Ti", 0.5255, 0.1779, 0.8851], ["O", 0.8182, 0.7552, 0.2803], ["O", 0.8521, 0.5696, 0.0812], ["O", 0.3745, 0.0717, 0.2625], ["O", 0.3743, 0.5708, 0.7831], ["Ti", 0.468, 0.049, 0.128], ["O", 0.07, 0.1928, 0.8969], ["Ti", 0.9556, 0.5071, 0.3509], ["O", 0.9259, 0.1784, 0.7143], ["O", 0.4619, 0.8341, 0.8585], ["O", 0.0967, 0.108, 0.343], ["O", 0.2358, 0.8997, 0.4235], ["Ti", 0.8605, 0.7679, 0.4607], ["O", 0.67, 0.5644, 0.8732], ["O", 0.9167, 0.5982, 0.4775], ["O", 0.2648, 0.2696, 0.3895], ["O", 0.1309, 0.554, 0.0049], ["Nb", 0.8859, 0.743, 0.1339], ["O", 0.9494, 0.426, 0.6459], ["O", 0.6353, 0.4446, 0.111], ["Ti", 0.5183, 0.1321, 0.6362], ["O", 0.4195, 0.0899, 0.7798], ["Ti", 0.8119, 0.4097, 0.1644], ["Ti", 0.2164, 0.1965, 0.0012], ["O", 0.6172, 0.0691, 0.2268], ["O", 0.9634, 0.7689, 0.606], ["Ti", 0.9546, 0.0424, 0.4086], ["O", 0.9798, 0.3879, 0.2106], ["O", 0.8278, 0.9209, 0.0899], ["O", 0.065, 0.9944, 0.5877], ["O", 0.1437, 0.2259, 0.6348], ["O", 0.4295, 0.6747, 0.5355], ["Ti", 0.837, 0.9323, 0.9162], ["O", 0.6938, 0.9262, 0.8372], ["O", 0.9161, 0.6184, 0.7842], ["O", 0.5193, 0.3473, 0.904], ["Ti", 0.0019, 0.5928, 0.6492], ["Ti", 0.1567, 0.6233, 0.1474], ["Nb", 0.296, 0.609, 0.6338], ["O", 0.9032, 0.1829, 0.4783], ["O", 0.7861, 0.2466, 0.1334], ["O", 0.8356, 0.1087, 0.9538], ["O", 0.1422, 0.6578, 0.5345], ["O", 0.8337, 0.054, 0.2852]]}, "run_times": ["r²SCAN and HSE06 on the channel's crystal in our DFT code (4 atoms): 11 s on 16 vCPUs (Intel Xeon).", "melt, quench and vibrations of the glass with PET-MAD, 6 runs (93 atoms): 1,350 to 1,424 s each on 4 vCPUs (AMD EPYC).", "r²SCAN relaxation of the glass in our DFT code, 6 runs (93 atoms): 85 to 488 s each on 16 vCPUs (AMD EPYC, Intel Xeon).", "levels of the glass in our DFT code, once with HSE06 and twice with dielectric-dependent PBE0, 6 runs (93 atoms): 209 to 400 s each on 16 vCPUs (AMD EPYC, Intel Xeon).", "melt and quench of the insulator on the channel with PET-MAD, 10 runs (270 atoms): 705 to 1,493 s each on 16 vCPUs (AMD EPYC, Intel Xeon).", "r²SCAN relaxation of the stack in our DFT code, 10 runs (360 atoms): 375 to 621 s each on 16 vCPUs (AMD EPYC, Intel Xeon)."]}